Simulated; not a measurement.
{"formula": "Ba3Al3As5", "space_group": "R-3c", "property": "point defect", "of": {"defect": "K on Ba's site", "site": ["Ba", "12c", 0, 0, 0.1017]}, "method": {"name": "DD-RSH-CAM supercell at one k-point, with the atoms held where r²SCAN+rVV10 left them after a search in PBEsol, and corrected for its size", "program": "VASP 6.6.1, with our DFT code for the band gap and the permittivities, and pydefect 0.10.1 for the correction", "known_error": "Four deep acceptors' levels were 0.4 to 1.2 eV deeper than measured."}, "notes": ["This K has no valence electron left to give once the defect's charge is −1, so at +1 the further holes are on the host's atoms. Only the nearest neighbours are listed, so longer bonds may be left out.", "The remaining notes are on the crystal's structure and ground state.", "The gap in r²SCAN+rVV10 is typically 20 to 30% too narrow, by our tests."], "caution": "Some of these results are doubtful; see the notes after them.", "structure": {"cell": {"a": 14.969, "c": 29.713}, "sites": [["Ba", "6a", 0, 0, 0.25], ["Ba", "12c", 0, 0, 0.1017], ["Ba", "36f", 0.0243, 0.472, 0.3272], ["Al", "18e", 0.271, 0, 0.25], ["Al", "36f", 0.0315, 0.4767, 0.0489], ["As", "18e", 0.6306, 0, 0.25], ["As", "36f", 0.0393, 0.2237, 0.9313], ["As", "36f", 0.0633, 0.1988, 0.3117]], "relaxed_in": "r²SCAN+rVV10", "starting_structure": "a measured one from the Crystallography Open Database"}, "values": {"host_band_gap_eV": 2.1, "stable_charges": [0, -1], "transition_levels": [{"charges": "0/-1", "above_valence_band_eV": null, "below_conduction_band_eV": null}]}, "ground_state": {"method": "r²SCAN+rVV10", "program": "our DFT code", "energy_above_hull_meV_per_atom": 0, "magnetic_order": "none"}, "notes_on_the_results": {"notes": ["Charges from +1 to −1 were calculated, in a supercell of 66 atoms whose images lie 13.1 Å apart. There, at one mean-value k-point, away from Γ, VASP relaxed eleven defect structures with PBEsol, and then, with r²SCAN+rVV10, the best at each charge that the defect held. A relaxation stops, often at its first step in the second functional, once it is predicted to gain under 4 meV more in the first or 8 meV in the second, and that gain is counted. One that runs out of steps may have up to 50 meV left. The size correction (after Kumagai and Oba) uses a static permittivity of 16.1. Of three sites it is on the one that is lowest at a charge of −1, by 0.10 and 0.44 eV in PBEsol. Its other charges were started only there, and on another site its levels may differ.", "VASP then ran DD-RSH-CAM on three of the defect's structures and on the perfect cell, with the atoms held. Those are the states that were stable in r²SCAN or might become so, and the hybrid hasn't tested any other charge. The valence-band top is the perfect cell's highest level, moved by r²SCAN's step from its k-point to the true top, and the gap of 2.1 eV is DD-RSH-CAM's by our DFT code. DD-RSH-CAM's share of exact exchange falls from 100% at short range to 12% at long range, which is the inverse of the crystal's electronic permittivity, and is half way between at 0.4 Å.", "A carrier is widely spread in the hybrid. In so small a cell its exchange with itself and the size correction then make its level too deep, so that isn't settled. In our tests such acceptors came out 0.15 to 0.35 eV deeper than measured.", "A charge of +1 isn't counted, since its last carriers are probably the band's own, which only so small a cell holds near the defect.", "As the Fermi level rises through the gap, the defect's charge seems to go from +1 to 0, then −1. (+1/0) isn't settled, and came out 0.05 eV above the valence-band top and 2.04 eV below the conduction-band bottom. (0/−1) isn't settled, and came out 0.31 eV above the valence-band top and 1.78 eV below the conduction-band bottom.", "Counting from the valence-band top, the study from r²SCAN+rVV10's energies, in HSE06's gap of 1.9 eV, has (0/−1) at 0.11 eV. That puts (0/−1) 1.84 eV below HSE06's conduction-band bottom.", "At a charge of −1, it has 6 As at 3.25 to 3.86 Å, where Ba had 6 As at 3.25 to 3.68 Å. At a charge of 0, with one unpaired electron, it has 6 As at 3.27 to 3.92 Å, where Ba had 6 As at 3.25 to 3.68 Å. At a charge of +1, it has 6 As at 3.27 to 3.91 Å, where Ba had 6 As at 3.25 to 3.68 Å.", "At a charge of +1 and 0 a carrier has a wide orbital, which in so small a cell gains up to 0.18 eV too much by exchange with itself, so it may be bound that much less."]}, "run_times": {"this_property": ["Our DFT code, r²SCAN DFPT permittivity and Born charges with their ground state (66 atoms, 2×2×2 k-mesh, further k-points of its own for the field's response): 2.9 min on 16 vCPUs (AMD EPYC).", "Our DFT code, RPA@r²SCAN dielectric matrix at one q-point with its ground state (66 atoms, 1 k-point, 8,018 empty bands, 100 eV screening cutoff): 79 min on 16 vCPUs (AMD EPYC).", "Our DFT code, DD-RSH-CAM single point (66 atoms, 4 k-points): 14 min on 32 vCPUs (AMD EPYC).", "Our DFT code, r²SCAN single point, 2 runs (66 atoms): 17 s (9 k-points) and 25 s (3×3×3 k-mesh) on 16 vCPUs (AMD EPYC).", "Our DFT code, r²SCAN single point with band energies, 3 runs (66 atoms): from 31 s (16 k-points, bands at 4 k-points) to 75 s (9 k-points, bands at 25 k-points) on 16 vCPUs (AMD EPYC), summing to 2.9 min.", "Our DFT code, HSE06 single point (66 atoms, 4 k-points): 9.6 min on 32 vCPUs (AMD EPYC).", "Our DFT code, r²SCAN DFPT Γ-point phonons, permittivity and Born charges with their ground state (66 atoms, 2×2×2 k-mesh, further k-points of its own for the field's response): 7.6 min on 16 vCPUs (AMD EPYC).", "pydefect, finite-size charge corrections, 13 runs: 2 to 5 s each on 4 vCPUs, summing to 47 s.", "Its runs, timed or not, include those on the perfect crystal, and the semilocal search for the defect's structures."]}}